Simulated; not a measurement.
{"formula": "Ca2AuAl7", "space_group": "P4mm", "property": "electric field gradients and quadrupole couplings", "method": {"name": "r²SCAN", "program": "dft", "known_error": "These runs use's own PAW data, which differ from the ground state's."}, "notes": ["The gradients are for atoms at rest. Vzz is the tensor's principal value of largest size. A coupling is the size of eQVzz/h, for the isotope's tabulated quadrupole moment Q (Stone, IAEA, INDC(NDS)-0833, 2021). A site's number counts its element's sites in the structure's order.", "Spin–orbit coupling is left out, which can move the gradients at and beside Au. In our tests it moved some heavy elements' by next to nothing, and Bi's in Bi₂Se₃ by over half."], "values": {"sites": {"Ca1": {"Vzz_1e21_V_per_m2": 1.12, "asymmetry": 0.0, "isotope": "43Ca", "quadrupole_coupling_size_MHz": 1.11, "highest_NQR_line_MHz": 0.238}, "Ca2": {"Vzz_1e21_V_per_m2": 1.86, "asymmetry": 0.0, "isotope": "43Ca", "quadrupole_coupling_size_MHz": 1.84, "highest_NQR_line_MHz": 0.394}, "Au": {"Vzz_1e21_V_per_m2": -16.2, "asymmetry": 0.0, "Vzz_axis": "along c (towards a neighbouring Al)", "isotope": "197Au", "quadrupole_coupling_size_MHz": 215, "highest_NQR_line_MHz": 107}, "Al1": {"Vzz_1e21_V_per_m2": -2.05, "asymmetry": 0.0, "isotope": "27Al", "quadrupole_coupling_size_MHz": 7.27, "highest_NQR_line_MHz": 2.18}, "Al2": {"Vzz_1e21_V_per_m2": -0.78, "asymmetry": 0.0, "isotope": "27Al", "quadrupole_coupling_size_MHz": 2.77, "highest_NQR_line_MHz": 0.832}, "Al3": {"Vzz_1e21_V_per_m2": -1.44, "asymmetry": 0.0, "isotope": "27Al", "quadrupole_coupling_size_MHz": 5.1, "highest_NQR_line_MHz": 1.53}, "Al4": {"Vzz_1e21_V_per_m2": -1.14, "asymmetry": 0.39, "isotope": "27Al", "quadrupole_coupling_size_MHz": 4.06, "highest_NQR_line_MHz": 1.18}, "Al5": {"Vzz_1e21_V_per_m2": -1.49, "asymmetry": 0.03, "isotope": "27Al", "quadrupole_coupling_size_MHz": 5.27, "highest_NQR_line_MHz": 1.58}}}, "structure": {"cell": {"a": 4.213, "c": 11.52}, "sites": [["Ca", "1a", 0, 0, 0], ["Ca", "1b", 0.5, 0.5, 0.4917], ["Au", "1a", 0, 0, 0.383], ["Al", "1a", 0, 0, 0.6004], ["Al", "1b", 0.5, 0.5, 0.1087], ["Al", "1b", 0.5, 0.5, 0.8854], ["Al", "2c", 0.5, 0, 0.2507], ["Al", "2c", 0.5, 0, 0.7444]], "relaxed_in": "r²SCAN", "starting_structure": "a guess, made by putting other elements into another crystal's structure, and relaxing or resizing it with learned potentials"}, "ground_state": {"method": "r²SCAN", "program": "dft", "energy_above_hull_meV_per_atom": 0, "magnetic_order": "none"}, "notes_on_the_results": {"notes": ["By Löwdin's projections in the DFT code, Au's d orbitals hold 9.56 electrons, and dxy + dx²−y² − (dxz + dyz)/2 − dz² is +0.01, with z along the axis of Vzz. These counts move charge from anions to cations, so they compare only between sites with like neighbours, and to about 0.03 electron. A positive imbalance makes Vzz more positive, but uneven p orbitals, which aren't counted, often outweigh it.", "The gradient at Au is less sure than the known error says. Those of linear gold(I) were 11 to 38% too small, and those of square-planar gold(III) up to 1.9 mm/s off, most of all where the measured one is near zero.", "At Ca1, Ca2, Al1, Al2, Al3, Al4 and Al5, a coarser mesh of k-points may change the gradient by up to a quarter, or by 0.04 × 10²¹ V/m² where it is small."]}, "run_times": {"this_property": ["r²SCAN single point with electric field gradients (10 atoms, 1,960 k-points): 98 s on 4 vCPUs (Intel Xeon).", "r²SCAN single point with electric field gradients on a coarser k-mesh as a check (10 atoms, 968 k-points): 34 s on 4 vCPUs (Intel Xeon).", "r²SCAN single point (10 atoms, 432 k-points): 12 s on 4 vCPUs (AMD EPYC).", "Together these used 9.6 vCPU-minutes."]}}